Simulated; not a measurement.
{"material": "amorphous Al₃₈Y₃₂Si₃₀ oxynitride with 13% N", "nominal_atomic_percent": {"Al": 14.91, "N": 7.9, "O": 52.87, "Si": 11.77, "Y": 12.55}, "how_its_cells_were_made": "The learned potential PET-MAD-S 1.6 cooled 6 melts of about 102 atoms (starting temperature 3800 to 4300 K) at 84 to 94 K/ps, with its pressure corrected to DFT's, to 45% of their starting temperature, and then to 300 K in a few ps. VASP, in r²SCAN+rVV10 without spin, then relaxed each glass's atoms and volume at 0 K. Springs kept the hot anions from pairing. So fast a quench leaves more disorder than a real glass has, and the composition may really crystallise or unmix.", "cell": "Number 6 of 6. One cell's values scatter about the glass's.", "atoms_in_the_cell": {"Al": 15, "N": 8, "O": 54, "Si": 12, "Y": 13}, "structure": {"method": "A learned potential's quench, last relaxed in r²SCAN+rVV10 by our DFT code.", "cubic_cell_side_angstrom": 10.828, "positions_angstrom": {"Al": [[7.51, 0.09, 4.85], [5.15, 6.77, 8.54], [3.34, 8.69, 10.36], [3.04, 0.06, 7.7], [3.4, 10.73, 3.63], [7.94, 1.99, 2.59], [10.58, 6.83, 6.56], [0.01, 5.0, 1.33], [0.64, 10.22, 2.28], [9.01, 2.47, 5.59], [0.76, 8.78, 4.8], [8.82, 0.47, 7.9], [10.66, 2.51, 3.38], [5.31, 2.4, 4.11], [8.3, 7.85, 4.6]], "N": [[2.07, 0.92, 6.39], [1.78, 1.6, 0.31], [6.13, 1.21, 5.22], [3.46, 1.81, 4.08], [4.74, 10.47, 7.12], [0.51, 8.45, 2.91], [4.09, 1.87, 1.24], [6.29, 2.74, 2.55]], "O": [[7.22, 9.18, 5.03], [2.42, 9.31, 8.29], [10.54, 0.51, 7.61], [8.7, 3.66, 6.77], [0.11, 10.34, 5.11], [6.21, 2.83, 10.57], [4.82, 5.71, 10.05], [9.88, 6.0, 2.4], [0.12, 10.17, 0.55], [1.22, 7.9, 6.37], [4.33, 5.05, 1.79], [6.36, 0.51, 0.74], [0.54, 2.65, 9.13], [8.19, 4.15, 9.51], [4.3, 2.38, 6.67], [8.64, 1.56, 9.41], [4.64, 8.27, 9.31], [5.34, 4.1, 4.71], [10.42, 8.79, 9.08], [7.07, 8.95, 10.73], [1.02, 3.75, 3.82], [7.47, 6.32, 4.89], [9.93, 7.85, 0.6], [8.47, 2.46, 0.91], [6.33, 6.66, 1.44], [1.67, 8.16, 10.69], [2.43, 3.74, 5.94], [10.74, 0.94, 2.59], [2.15, 5.91, 4.59], [3.81, 7.44, 0.87], [8.92, 2.83, 3.82], [7.84, 9.94, 8.29], [3.92, 7.5, 6.86], [2.09, 6.56, 8.33], [7.91, 0.31, 3.13], [0.08, 5.22, 10.4], [2.43, 10.61, 2.13], [8.5, 0.86, 6.14], [8.54, 8.19, 2.86], [6.78, 7.14, 8.06], [4.94, 9.92, 3.31], [2.66, 9.23, 4.45], [6.17, 1.63, 8.16], [4.7, 6.89, 4.13], [5.21, 5.14, 7.58], [0.07, 3.29, 1.67], [3.14, 1.48, 8.85], [3.75, 10.32, 10.73], [10.73, 2.07, 5.35], [2.84, 3.79, 9.86], [9.39, 6.38, 7.76], [1.71, 5.52, 1.67], [9.92, 7.77, 5.23], [0.22, 5.15, 6.19]], "Si": [[2.04, 2.36, 9.67], [2.97, 2.15, 5.69], [5.47, 1.13, 6.75], [4.94, 6.21, 0.78], [2.43, 7.89, 7.5], [0.42, 0.69, 6.17], [0.17, 8.76, 10.54], [3.06, 0.65, 0.81], [1.3, 4.63, 5.11], [7.84, 2.76, 10.23], [5.72, 1.96, 1.15], [9.96, 7.61, 2.25]], "Y": [[7.44, 5.43, 6.89], [2.6, 3.4, 2.03], [4.8, 3.33, 8.83], [5.96, 10.28, 9.4], [6.76, 9.48, 1.95], [4.05, 5.48, 5.71], [8.38, 8.03, 9.27], [10.43, 1.51, 0.25], [4.99, 8.89, 5.34], [6.32, 5.32, 3.2], [2.76, 7.23, 2.91], [10.13, 4.33, 8.48], [2.17, 5.85, 10.34]]}}, "density": {"method": "The volume that VASP's r²SCAN+rVV10 gave after the learned potential's quench.", "known_error": "It was 4% from the measured density (root mean square) in 45 oxide glasses and dense films.", "g_per_cm3": 3.76}, "thermal_conductivity": {"method": "Calculated by the harmonic theory of Allen and Feldman, in r²SCAN+rVV10 without spin, by our plane-wave PAW DFT code. That relaxed the cell's atoms again at its volume, to 0.003 eV/Å, and found its force constants by perturbation theory, at 500 eV and Γ. They were interpolated to 4×4×4 wavevectors, with the long-ranged forces of the Born charges. A mode's diffusivity sums its couplings to the others by the heat flux, and we gave that sum's delta function a Gaussian's standard deviation of 1.3 meV, which is four spacings of the lower half of the modes. The modes have Bose–Einstein statistics, and the structure is frozen at every temperature. Anharmonicity, the long free paths of sound waves, any electrons' heat and a film's interfaces are left out.", "known_error": "It usually reads low, and it failed its check on films. For about 55 bulk oxide glasses at room temperature, it gave a median 0.8 of the measured value, and 0.65 to 1.1 for eight in ten. About a quarter of those were measured as diffusivities, which we multiplied by our own heat capacities. For 19 oxide and nitride films the median was 0.8 too, but that range was 0.5 to 1.6, and it predicted the changes between one laboratory's films no better than assuming none. In–Zn and In–Ga–Zn oxides read 0.45 to 0.75, and no oxide of Hf or Zr could be checked. Other temperatures are nearly unchecked, and the cold values can be much lower still, as Si₃N₄'s was at 100 K.", "cautions": ["Some of these results are doubtful; see the notes after them."], "at_300_k_w_per_m_k": 0.962, "along_x_y_and_z_at_300_k_w_per_m_k": [1.0, 0.907, 0.978], "by_temperature_w_per_m_k": {"100 K": 0.465, "150 K": 0.658, "200 K": 0.795, "250 K": 0.893, "300 K": 0.962, "400 K": 1.05, "500 K": 1.1, "600 K": 1.14}, "notes_on_the_results": {"cautions": ["In this cell, some interpolated modes away from Γ are imaginary, and are left out.", "In this cell, halving or doubling the Gaussian changes the value at 100 K by 12%."]}}, "dielectric_response": {"method": "Perturbation theory in r²SCAN+rVV10 by our DFT code, on a shifted 2×2×2 mesh, with the ions' part from the harmonic modes at Γ. One soft mode can dominate that part in a cell.", "known_error": "These weren't themselves checked against measurements. In 356 oxide cells both constants were a median 2% above those of a method in VASP, whose static constant erred by about 25% against measured oxides. That one was 1.6 to 1.8 times too high for five of nine films with much La or Zr, and only 0.4 to 0.6 of the four highest measured constants, those of Nb₂O₅, SrTa₂O₆, LaLuO₃ and a bismuth borate.", "electronic_dielectric_constant": 3.24, "static_dielectric_constant": 11.7, "mean_born_charges_e": {"Al": 2.75, "N": -2.26, "O": -2.0, "Si": 3.12, "Y": 3.63}}, "run_times": ["r²SCAN+rVV10 relaxation, perturbation theory with a field and Allen–Feldman sums in our DFT code (102 atoms): 454 s on 16 vCPUs (AMD EPYC)."]}